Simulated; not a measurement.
{"formula": "MgMnSc2O6", "space_group": "R-3", "property": "electric field gradients and quadrupole couplings", "method": {"name": "r²SCAN+U (U = 1.7 eV on Mn)", "program": "dft", "known_error": "In our tests on 74 crystals, none a known magnet or with a U, 83 quadrupole couplings lay typically 10% from the measured ones, but small ones can be far off, and in four salts with nearly degenerate d orbitals Fe's Mössbauer splittings were mostly 1.6 to 3 times too large."}, "notes": ["The gradients are for atoms at rest. Vzz is the tensor's principal value of largest size. A coupling is the size of eQVzz/h, for the isotope's tabulated quadrupole moment Q (Stone, IAEA, INDC(NDS)-0833, 2021).", "The gradients are those of the magnetic state, whose order, uneven filling of the orbitals or slight distortion can give a site a gradient or an asymmetry that the structure's symmetry forbids. Where it makes a site's atoms differ, the largest is given. An NQR line leaves out the hyperfine field of that order, which would split it.", "The remaining notes are on the crystal's structure and ground state.", "In our tests on oxides, the gap in r²SCAN with a U missed measured ones by 0.5 eV on average, and was about as often too wide as too narrow.", "r²SCAN+U can choose the wrong magnetic order, or give one to a crystal that really has none."], "values": {"sites": {"Mg": {"Vzz_1e21_V_per_m2": 0.68, "asymmetry": 0.0, "isotope": "25Mg", "quadrupole_coupling_size_MHz": 3.25, "highest_NQR_line_MHz": 0.976}, "Mn": {"Vzz_1e21_V_per_m2": -1.06, "asymmetry": 0.0, "isotope": "55Mn", "quadrupole_coupling_size_MHz": 8.44, "highest_NQR_line_MHz": 2.53}, "Sc": {"Vzz_1e21_V_per_m2": 6.23, "asymmetry": 0.0, "Vzz_axis": "along c", "isotope": "45Sc", "quadrupole_coupling_size_MHz": 33.1, "highest_NQR_line_MHz": 7.1}, "O": {"Vzz_1e21_V_per_m2": 5.92, "asymmetry": 0.32, "isotope": "17O", "quadrupole_coupling_size_MHz": 3.67, "highest_NQR_line_MHz": 1.08}}}, "structure": {"cell": {"a": 5.269, "c": 13.18}, "sites": [["Mg", "3a", 0, 0, 0], ["Mn", "3b", 0, 0, 0.5], ["Sc", "6c", 0, 0, 0.2855], ["O", "18f", 0.0295, 0.2997, 0.5878]], "relaxed_in": "r²SCAN+U (U = 1.7 eV on Mn)", "starting_structure": "a calculated one from the Alexandria database"}, "ground_state": {"method": "r²SCAN+U", "program": "dft", "energy_above_hull_meV_per_atom": 92, "magnetic_order": "ferromagnetic"}, "run_times": {"this_property": ["r²SCAN+U single point with electric field gradients (10 atoms, 8×8×8 k-mesh, spin-polarised): 15 s on 16 vCPUs (AMD EPYC)."]}}